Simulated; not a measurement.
{"formula": "BaNiSi2", "space_group": "R-3m", "property": "orbital make-up of the electronic states", "method": {"name": "r²SCAN, with Löwdin's projections of the states", "program": "our DFT code", "known_error": "In our tests on 61 crystals, our DFT code and VASP agreed within 0.05 eV on a centre and 1 point on a share nine times in ten, but another choice of orbitals often changes a share by 10 to 60% of itself, and typically moves a centre by 0.1 eV, or by 0.3 for an early metal's d and 0.7 for a metal's p."}, "notes": ["Our DFT code projects the states on free atoms' orbitals, made orthogonal by Löwdin's method, and our own script averages over energy, so counts and shares are approximate.", "A shell's centre is the mean energy of the middle 80% of its filled states, over all its element's atoms, and its marks are the means around their 10% and 90% points. Its count includes its share of the bonds, so a formally empty shell has one too.", "Energies are from the Fermi level, and states are counted down to −12 eV, or −17 for Ba 5p and Si 3p. A shell may have gaps between its marks, so its centre is a mean and needn't be a level. Weight in a distant band can pull a mark far out, and the centre too.", "Densities of states are of both spins, and are converged to about 5%, except beside narrow peaks and in dips. Those at the Fermi level are averaged over about 0.1 eV, so beside a steep edge they take in its tail.", "The rest of the states lies in shells that aren't named, such as most elements' outer s, or in no orbital, as between the atoms. Most metals' empty p shells aren't projected on, so their neighbours' counts and shares take in part of that weight.", "The empty d shell of Ba is projected on for the shares, and not for the counts.", "The d shell of Ba is wide enough to take in part of the neighbours' states, so its weight at the Fermi level can be too high.", "These states are calculated without spin–orbit coupling, which would split Ba 5p."], "structure": {"cell": {"a": 3.947, "c": 18.292}, "sites": [["Ba", "3a", 0, 0, 0], ["Ni", "3b", 0, 0, 0.5], ["Si", "6c", 0, 0, 0.2008]], "relaxed_in": "r²SCAN", "starting_structure": "a calculated one from the Alexandria database"}, "values": {"filled_shells": {"Ba 5p": {"electrons_per_atom": 5.9, "centre_eV": -13.6, "lower_mark_eV": -14.1, "upper_mark_eV": -12.6}, "Ni 3d": {"electrons_per_atom": 8.9, "centre_eV": -2.36, "lower_mark_eV": -4.1, "upper_mark_eV": -1.1}, "Si 3p": {"electrons_per_atom": 3.2, "centre_eV": -3.42, "lower_mark_eV": -8.5, "upper_mark_eV": -0.6}}, "states_at_the_fermi_level_per_eV_per_atom": 0.42, "mean_states_per_eV_per_atom_in_ranges_from_the_fermi_level": {"−1.5 to 0 eV": 0.59, "−0.3 to 0 eV": 0.52, "0 to 0.3 eV": 0.37, "0 to 1.5 eV": 0.32}, "shares_at_the_fermi_level_percent": {"Si 3p": 36, "Ba 5d": 35, "Ni 3d": 17, "the rest": 12}, "states_at_the_fermi_level_per_eV_per_atom_of_its_element": {"Ba 5d": 0.59, "Ni 3d": 0.28, "Si 3p": 0.3}}, "ground_state": {"method": "r²SCAN", "program": "our DFT code", "energy_above_hull_meV_per_atom": 41, "magnetic_order": "none"}, "notes_on_the_results": {"notes": ["Within 1.5 eV of the Fermi level the density of states, per eV and atom and averaged over about 0.1 eV, is highest (0.78) at −0.55 eV. Within 1.5 eV of the Fermi level it is lowest (0.24) at +1.40 eV.", "The remaining notes are on the crystal's structure and ground state.", "The crystal lies 41 meV per atom above another structure of this formula, one from Alexandria in space group Pmmn."]}, "run_times": {"this_property": ["Our DFT code, r²SCAN single point with density of states, 2 runs (4 atoms, 11×11×11 k-mesh, 20×20×20 k-mesh for the density of states): 10 to 12 s each on 16 vCPUs (AMD EPYC).", "Of these, the runs added for the analysis of the shells (methods run: r²SCAN) used 3.2 vCPU-minutes.", "Of these, the runs added for the analysis of the Fermi level (methods run: r²SCAN) used 2.7 vCPU-minutes.", "A calculation may also rest on runs that weren't added for it."]}}